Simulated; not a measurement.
{"formula": "C18H6Br2Cl6N", "space_group": "P-1", "property": "Bader charges", "method": {"name": "r²SCAN+rVV10, with Bader's analysis of the density", "program": "our DFT code", "known_error": "In our tests on over 100 crystals, our DFT code's and VASP's mean charges of an element differed by 0.01 e in the median, and by about 0.3 e at most, in perchlorates, where our DFT code's match a calculation with all the electrons."}, "notes": ["Sites are numbered by element in the order of the structure's list, and are given only where an element's atoms differ by 0.05 e or more.", "A Bader charge is not an oxidation state: in a salt it's usually smaller, and in an alloy it also counts how the atoms share the space.", "Our own script averages the atoms' charges, and gives any maximum of the density on a bond between two like atoms of a non-metal or metalloid to those atoms.", "The remaining notes are on the crystal's structure and ground state.", "r²SCAN+rVV10 can choose the wrong magnetic order, or give one to a crystal that really has none."], "caution": "The crystal's structure or ground state is in some doubt; see the notes after the results.", "values": {"mean_charges_e": {"C": 0.11, "H": 0.11, "N": -1.28, "Br": -0.04, "Cl": -0.22}, "charges_of_unlike_sites_e": {"C1": 0.63, "C2": -0.09, "C3": 0.07, "C4": 0.06, "C5": 0.07, "C6": 0.07, "C7": 0.07, "C8": 0.62, "C9": 0.04, "C10": 0.09, "C11": 0.07, "C12": 0.08, "C13": -0.09, "C14": 0.07, "C15": 0.08, "C16": 0.06, "C17": 0.08, "C18": 0.07, "H1": 0.12, "H2": 0.15, "H3": 0.09, "H4": 0.08, "H5": 0.1, "H6": 0.11}, "mean_basin_volumes_Å3": {"C": 9.7, "H": 6.3, "N": 16.2, "Br": 35.6, "Cl": 30.1}}, "structure": {"cell": {"a": 7.366, "b": 10.665, "c": 12.604, "alpha": 81.5, "beta": 87.44, "gamma": 86.31}, "sites": [["C", "2i", 0.0228, 0.3981, 0.3463], ["C", "2i", 0.0257, 0.4736, 0.6803], ["C", "2i", 0.1396, 0.2911, 0.9765], ["C", "2i", 0.162, 0.0807, 0.7363], ["C", "2i", 0.1605, 0.9931, 0.6658], ["C", "2i", 0.1772, 0.431, 0.7432], ["C", "2i", 0.1744, 0.2578, 0.0843], ["C", "2i", 0.2188, 0.6565, 0.7402], ["C", "2i", 0.2248, 0.2969, 0.7805], ["C", "2i", 0.2322, 0.2024, 0.7084], ["C", "2i", 0.235, 0.0238, 0.5629], ["C", "2i", 0.2624, 0.2602, 0.8943], ["C", "2i", 0.2751, 0.5303, 0.7706], ["C", "2i", 0.308, 0.2257, 0.6027], ["C", "2i", 0.3101, 0.1397, 0.5306], ["C", "2i", 0.3367, 0.1905, 0.1123], ["C", "2i", 0.4249, 0.1922, 0.9283], ["C", "2i", 0.4641, 0.1572, 0.0355], ["H", "2i", 0.0751, 0.2801, 0.1454], ["H", "2i", 0.0965, 0.9038, 0.6882], ["H", "2i", 0.1429, 0.3684, 0.3924], ["H", "2i", 0.2969, 0.7309, 0.7626], ["H", "2i", 0.3725, 0.1627, 0.4516], ["H", "2i", 0.4082, 0.8936, 0.9421], ["N", "2i", 0.071, 0.6922, 0.6839], ["Br", "2i", 0.1313, 0.6386, 0.3665], ["Br", "2i", 0.4976, 0.5019, 0.8424], ["Cl", "2i", 0.0562, 0.036, 0.8608], ["Cl", "2i", 0.074, 0.6388, 0.0543], ["Cl", "2i", 0.232, 0.9162, 0.4735], ["Cl", "2i", 0.378, 0.1443, 0.2465], ["Cl", "2i", 0.4167, 0.3639, 0.5585], ["Cl", "2i", 0.4091, 0.8439, 0.1651]], "relaxed_in": "r²SCAN+rVV10", "starting_structure": "a measured one from the Crystallography Open Database"}, "ground_state": {"method": "r²SCAN+rVV10", "program": "our DFT code", "energy_above_hull_meV_per_atom": 283, "magnetic_order": "antiferromagnetic", "kind_of_order_is_decided_in_this_method": false}, "notes_on_the_results": {"notes": ["The remaining notes are on the crystal's structure and ground state.", "The magnetic order is undecided, since the lowest states are too close to rank with confidence. The spins lie 7.4 Å or more apart and hardly couple, so they would be paramagnetic at all but the lowest temperatures.", "The gap depends on the order: in r²SCAN+rVV10 and on the same k-points, another state, with a net moment of 1.0 μB per formula unit, has a gap that is 0.09 eV narrower.", "Where a spin is spread over several atoms, as here, the gap in r²SCAN+rVV10 was typically about half of HSE06's in our tests."]}, "run_times": {"this_property": ["Our DFT code, r²SCAN+rVV10 single point with Bader charges (66 atoms, 45 k-points, spin-polarised): 7.4 min on 16 vCPUs (Intel Xeon)."]}}